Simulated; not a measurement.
{"formula": "IrS2", "space_group": "Pnma", "property": "spin–orbit splittings at the band edges", "method": {"name": "r²SCAN with spin–orbit coupling", "program": "dft", "known_error": "In our tests on 11 semiconductors with no atom heavier than tellurium, r²SCAN's split-off energies were typically 5% under the measured ones (in Carrier and Wei, arXiv:cond-mat/0403409), while its gaps are usually too narrow, and its spin splittings have had only one test against measurement (Sakano et al., arXiv:1205.3005)."}, "notes": ["The bands, and so the gap, were made self-consistent with spin–orbit coupling, with no atom moved.", "The crystal has an inversion, which with time reversal keeps every level twofold, so no band's spins are split.", "Coordinates of k are in the reciprocal axes of the conventional cell."], "caution": "The crystal's structure or ground state is in some doubt; see the notes after the results.", "structure": {"cell": {"a": 19.949, "b": 3.58, "c": 5.655}, "sites": [["Ir", "4c", 0.0773, 0.25, 0.0733], ["Ir", "4c", 0.3038, 0.25, 0.0588], ["S", "4c", 0.1237, 0.25, 0.4531], ["S", "4c", 0.2633, 0.25, 0.6792], ["S", "4c", 0.3591, 0.25, 0.4366], ["S", "4c", 0.4914, 0.25, 0.723]], "relaxed_in": "r²SCAN", "starting_structure": "a measured one from the Crystallography Open Database"}, "values": {"r²SCAN_gap_without_the_coupling_eV": 0.63, "r²SCAN_gap_with_the_coupling_eV": 0.62, "valence_top_at": "near k = (0, 0.15, 0.17)", "conduction_bottom_at": "near k = (0, 0, 0.1)", "valence_spin_splitting_meV": 0, "valence_spin_splitting_coefficient_α_eV_Å": 0, "conduction_spin_splitting_meV": 0, "conduction_spin_splitting_coefficient_α_eV_Å": 0}, "measured": ["Measured: optical gap 0.9 eV (300 K, direct).", "Measured: optical gap 0.9 eV (298 K)."], "ground_state": {"method": "r²SCAN", "program": "dft", "energy_above_hull_meV_per_atom": 0, "magnetic_order": "none"}, "notes_on_the_results": {"notes": ["Without the coupling, neither edge is a threefold level that lies clear of the other bands, so no split-off energy is given.", "The remaining notes are on the crystal's structure and ground state.", "Only estimates put some other structures of this formula higher, so one may still be lower. They rest partly on stored DFT results in the DFT code's r²SCAN, and partly on a structure that a learned potential relaxed, and DFT didn't.", "At its size, the gap in r²SCAN is typically 20 to 40% too narrow, by our tests, and can be under half the real one."]}, "run_times": {"this_property": ["r²SCAN+SOC single point with band energies (24 atoms, 36 k-points, with a search for the band edges over many further k-points): 24 s on 16 vCPUs (AMD EPYC)."]}}